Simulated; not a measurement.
{"formula": "BiNbO4", "space_group": "Pnna", "property": "relaxed structure and ground state", "method": {"name": "r²SCAN0", "program": "dft", "in_general": "The crystal is relaxed with density functional theory in a plane-wave PAW code, using r²SCAN0, a hybrid of r²SCAN with a quarter of exact exchange, with spin. DFT starts from a learned potential's guess (PET-MAD or PET-OMat) where that lies near the starting structure, and from the starting structure too where the guess goes far. A few collinear magnetic orders are tried wherever a moment survives, and the relaxation keeps the starting symmetry unless such an order lowers it. All this is at 0 K, for perfectly ordered crystals, without zero-point energy, spin–orbit coupling, a Hubbard U or long-range dispersion forces. Here r²SCAN relaxes each crystal first and searches its magnetic orders. r²SCAN0 then relaxes it again on a coarser k-mesh, and its energy is corrected to the usual mesh by the change that r²SCAN shows between the two. In HSE06, where we tested it, that leaves an error of about 2 meV per atom in an insulator, and up to 20 in a metal. Where both functionals give a crystal no moments and a gap of over 0.15 eV, and r²SCAN shows that the coarser mesh displaces its structure, that is corrected in the same way.", "caveats": ["Spin–orbit coupling, which is left out, may narrow this gap. In our tests on 266 insulators with bismuth, pooled over methods from PBE and r²SCAN to hybrids and G₀W₀, it took 0.45 eV off the gap in the median, and up to 1.7."]}, "structure": {"cell": {"a": 5.66, "b": 11.684, "c": 4.981}, "sites": [["Bi", "4c", 0.25, 0, 0.2161], ["Nb", "4d", 0.6503, 0.25, 0.25], ["O", "8e", 0.0836, 0.0982, 0.9139], ["O", "8e", 0.1434, 0.6954, 0.0041]], "relaxed_in": "r²SCAN0", "starting_structure": "a measured one from the Crystallography Open Database", "before_relaxation": {"space_group": "Pnna", "cell": {"a": 5.683, "b": 11.717, "c": 4.985}, "sites": [["Bi", "4c", 0.25, 0, 0.2186], ["Nb", "4d", 0.6502, 0.25, 0.25], ["O", "8e", 0.083, 0.097, 0.907], ["O", "8e", 0.145, 0.686, 0.005]]}}, "values": {"volume_Å3_per_atom": 13.72, "density_g_per_cm3": 7.38, "formation_energy_eV_per_atom": -2.293, "band_gap_eV": 5.42, "least_direct_gap_eV": 5.52, "magnetic_order": "none"}, "measured": ["Measured at an unlisted temperature: a = 5.683 Å, b = 11.717 Å and c = 4.985 Å (Lee et al., Journal of Solid State Chemistry 174, 310, 2003; COD 1532718). The relaxed volume is 0.8% smaller. In the measured cell, the relaxed fractional coordinates put every atom within 0.12 Å of its measured place."], "notes_on_the_results": {"notes": ["Relaxed BiNbO₄: space group Pnna, 24 atoms in the primitive cell, 13.72 Å³ per atom, 7.38 g/cm³", "Neighbours: Bi has 6 O (2 at 2.11, 2 at 2.30 and 2 at 2.74 Å). Nb has 6 O (2 at 1.84, 2 at 1.99 and 2 at 2.16 Å) [NbO₆ octahedron, uneven bonds, angles 79 to 101°]. O1 has 1 Nb at 1.99 Å and 2 Bi at 2.11 and 2.30 Å. O2 has 2 Nb at 1.84 and 2.16 Å (141° apart) and 1 Bi at 2.74 Å. The shortest Bi–Bi distance is 3.56 Å, Bi–Nb 3.70 Å and Nb–Nb 3.77 Å.", "Formation energy: −2.293 eV per atom, from rhombohedral Bi (space group R-3m), bcc Nb (space group Im-3m) and O₂ molecules.", "Magnetism: no moments.", "r²SCAN had relaxed the crystal to 14.00 Å³ per atom.", "Band gap (r²SCAN0): 5.42 eV, indirect, from a point near k = (0, 0, 0.33) to a point near k = (0.22, 0, 0). The least direct gap is 5.52 eV, at Γ. Spin–orbit coupling, which is left out, may narrow this gap. In our tests on 266 insulators with bismuth, pooled over methods from PBE and r²SCAN to hybrids and G₀W₀, it took 0.45 eV off the gap in the median, and up to 1.7. On this structure r²SCAN's gap is 3.57 eV, from Γ to a point near k = (0.22, 0, 0), and its least direct gap is 3.64 eV. Here k is in the reciprocal axes of the conventional cell."]}, "run_times": {"this_calculation": ["r²SCAN single point, 3 runs (24 atoms): from 9 s (8 k-points) to 75 s (24 k-points, spin-polarised) on 4 vCPUs (Intel Xeon), summing to 1.9 min.", "r²SCAN single point (24 atoms, 120 k-points): 12 s on 16 vCPUs (Intel Xeon).", "r²SCAN relaxation (24 atoms, 24 k-points, 7 steps): 15 s on 16 vCPUs (Intel Xeon).", "r²SCAN0 relaxation (24 atoms, 8 k-points, 7 steps): 32 s on 16 vCPUs (AMD EPYC).", "r²SCAN single point with band energies (24 atoms, 24 k-points, bands at 71 k-points): 20 s on 16 vCPUs (Intel Xeon).", "r²SCAN single point with band energies, 2 runs (24 atoms, 24 k-points): 14 s (bands at 19 k-points) and 41 s (bands at 10 k-points) on 4 vCPUs (Intel Xeon).", "r²SCAN0 single point with band energies (24 atoms, 18 k-points, bands at 3 k-points): 22 s on 16 vCPUs (AMD EPYC).", "Together these used 38 vCPU-minutes."]}}